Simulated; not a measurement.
{"material": "Ir(111) on SrMoO₄(001) (scheelite structure)", "family": "metal films on oxides and halides", "design": {"metal": "Ir(111)", "substrate": "SrMoO4(001)"}, "interface": "Ir(111) on SrMoO₄(001) (scheelite structure)", "metal_structure": "fcc", "model": "A clean film on a clean face, at 0 K. It is strained to a common cell with at least six of its atoms to a layer, and never to a smaller one or a multiple of that, even where the two lattices match, so it usually meets the face at many different sites. The work of adhesion is the work to part them, or twice the metal's surface energy if that is less. The contact angle follows from it by the Young–Dupré equation.", "method": "r²SCAN+rVV10 with PAW at 450 eV, in the DFT code. The learned potential PET-MAD searched for the face's reconstruction and the film's placing, and DFT relaxed the lowest that it found, with the ceramic's lower half held and the film's outer layers rigid. There is no dipole correction. Each material's crystal and surface energy, and an insulator's band edges, were calculated once beforehand, and aren't among this design's timed runs.", "check_against_measurements": {"summary": "The work of adhesion was compared with published wetting, mostly read at second hand (Harding 1970, Ogino 1973, Li 1992, Gladkikh 2015, and others). Nearly all is of liquid drops, whose works were divided by 0.78, the median ratio of the liquids' measured tensions to the calculated surface energies. On 46 pairs, changes were 0.73 J/m² off, against 0.84 for predicting none, but changes of substrate alone were no better than predicting none, and Fe, Co and Ni on silica came out about 1 J/m² too low. So the least change is supported only for a change of metal. A single contact angle, fitted to all pairs, does better, at 0.60. Pairs that reacted in the laboratory were left out, though some are allowed here, such as Ti on MgO. The angle was not scored, and the height and the barrier are unchecked. Three pairs that were found later, on Y₂O₃ and BaTiO₃, were missed by 0.4 to 0.6 J/m², and leave those figures nearly as they are. Only 16 of the listed crystals were compared, so the rest are unchecked, as are films of Sb, Bi and compounds.", "properties": {"work of adhesion": {"bar": "missed, with an error in a change of 0.73 J/m² where at most 0.45 was allowed, and 73% of signs right where 80% were needed", "least_change_taken_as_resolved": "0.8 J/m²"}}, "failed": {"a work of adhesion's change between two substrates": "an error in a change of 0.68 J/m², against a bar of 0.45 and 0.60 for predicting no change"}}, "warnings": ["There is no Hubbard U, and no spin unless the metal is a magnet, so electrons that pass to the oxide's cations are poorly described."], "work_of_adhesion_J_per_m2": 0.78, "work_to_part_J_per_m2": 0.78, "work_to_part_before_sides_relax_J_per_m2": 0.95, "work_to_part_by_PET_MAD_J_per_m2": 0.5, "given_back_as_sides_relax_J_per_m2": {"film": 0.04, "ceramic": 0.12}, "contact_angle_degrees": 137, "metal_surface_energy_J_per_m2": 2.91, "ceramic_surface_energy_mean_of_both_faces_J_per_m2": 0.67, "first_layer_above_highest_ceramic_atom_angstrom": 2.22, "first_layer_to_nearest_ceramic_atom": {"Ir–O": {"least_angstrom": 2.18, "mean_angstrom": 2.87, "film_atoms": 14, "film_atoms_near_the_least": 6, "near_means_within_angstrom": 0.35}, "Ir–Sr": {"least_angstrom": 3.13, "mean_angstrom": 3.78, "film_atoms": 14, "film_atoms_near_the_least": 3, "near_means_within_angstrom": 0.35}, "Ir–Mo": {"least_angstrom": 3.49, "mean_angstrom": 3.95, "film_atoms": 14, "film_atoms_near_the_least": 8, "near_means_within_angstrom": 0.35}}, "in_the_top_angstrom_of_a_cell_of_the_bare_face": "2 O, 1 Sr and 1 Mo", "area_angstrom2": 87.0, "film_principal_strains": [0.03, -0.0525], "angle_as_laid_between_film_shortest_in_plane_bond_and_face_shortest_repeat_degrees": 0.0, "k_mesh": [5, 2, 1], "electron_barrier_with_HSE06_edges_eV": 1.38, "ceramic_HSE06_gap_on_its_mesh_eV": 5.23, "barrier_range_over_the_middle_atoms_eV": 0.32, "barrier_definition": "The bulk's HSE06 conduction edge, lined up on the electrostatic potential at the slab's middle atoms, less the slab's r²SCAN+rVV10 Fermi level. The range is the span of those atoms' line-ups. That span is between single sites of a thin, relaxed slab, and isn't the mean's error. In 173 test designs the innermost atoms alone moved the mean by at most about 0.25 eV.", "bulk_HSE06_and_r2SCAN_edges_seconds_on_16_CPUs": 236, "crystals": ["SrMoO₄ is indexed in I41/a, with a = 5.385 Å, c = 11.894 Å, as DFT relaxed it. It started from the Crystallography Open Database's entry 4001303, which PET-MAD relaxed first."], "structure_relaxed_by_PET_MAD": {"cell_angstrom": [[5.385, 0.0, 0.0], [0.0, 16.154, 0.0], [0.0, 0.0, 30.68]], "elements": ["O", "O", "O", "O", "O", "O", "Sr", "Sr", "Sr", "Mo", "Mo", "Mo", "O", "O", "O", "O", "O", "O", "O", "O", "O", "O", "O", "O", "Sr", "Sr", "Sr", "Mo", "Mo", "Mo", "O", "O", "O", "O", "O", "O", "O", "O", "O", "O", "O", "O", "Sr", "Sr", "Sr", "Mo", "Mo", "Mo", "O", "O", "O", "O", "O", "O", "O", "O", "O", "O", "O", "O", "Sr", "Sr", "Sr", "Mo", "Mo", "Mo", "O", "O", "O", "O", "O", "O", "Ir", "Ir", "Ir", "Ir", "Ir", "Ir", "Ir", "Ir", "Ir", "Ir", "Ir", "Ir", "Ir", "Ir", "Ir", "Ir", "Ir", "Ir", "Ir", "Ir", "Ir", "Ir", "Ir", "Ir", "Ir", "Ir", "Ir", "Ir", "Ir", "Ir", "Ir", "Ir", "Ir", "Ir", "Ir", "Ir", "Ir", "Ir", "Ir", "Ir", "Ir", "Ir", "Ir", "Ir", "Ir", "Ir", "Ir", "Ir", "Ir", "Ir", "Ir", "Ir", "Ir", "Ir", "Ir", "Ir"], "positions_angstrom": [[0.824, 3.875, 5.501], [0.824, 9.26, 5.501], [0.824, 14.645, 5.501], [4.562, 1.513, 5.5], [4.562, 6.898, 5.5], [4.562, 12.282, 5.5], [2.694, 5.385, 6.461], [2.694, 10.77, 6.461], [2.694, 0.0, 6.461], [0.002, 2.693, 6.497], [0.002, 8.078, 6.497], [0.002, 13.463, 6.497], [4.092, 3.539, 7.417], [4.092, 8.924, 7.417], [4.092, 14.309, 7.417], [1.297, 1.846, 7.415], [1.297, 7.231, 7.415], [1.297, 12.615, 7.415], [4.119, 0.786, 8.418], [4.119, 6.171, 8.418], [4.119, 11.555, 8.418], [1.269, 4.599, 8.419], [1.269, 9.984, 8.419], [1.269, 15.368, 8.419], [2.693, 2.692, 9.389], [2.693, 8.077, 9.389], [2.693, 13.461, 9.389], [0.001, 16.154, 9.388], [0.001, 5.384, 9.388], [0.001, 10.769, 9.388], [4.629, 4.112, 10.367], [4.629, 9.497, 10.367], [4.629, 14.882, 10.367], [0.756, 1.272, 10.367], [0.756, 6.657, 10.367], [0.756, 12.041, 10.367], [3.463, 1.228, 11.45], [3.471, 6.606, 11.433], [3.428, 12.041, 11.521], [1.923, 4.154, 11.448], [1.958, 9.492, 11.514], [1.915, 14.927, 11.435], [0.002, 2.687, 12.325], [0.011, 8.08, 12.351], [-0.008, 13.45, 12.353], [2.691, 16.148, 12.446], [2.7, 5.383, 12.444], [2.693, 10.764, 12.497], [1.482, 0.876, 13.431], [1.447, 6.215, 13.423], [1.424, 11.534, 13.486], [3.913, 4.497, 13.422], [3.958, 9.988, 13.487], [3.949, 15.317, 13.419], [1.379, 3.533, 14.34], [1.377, 8.799, 14.564], [1.423, 14.393, 14.198], [4.018, 1.842, 14.348], [3.972, 7.128, 14.193], [4.008, 12.723, 14.573], [0.015, 0.043, 15.365], [-0.019, 5.313, 15.362], [-0.003, 10.751, 15.474], [2.692, 2.682, 15.2], [2.716, 7.83, 15.246], [2.663, 13.678, 15.26], [1.894, 1.529, 16.304], [2.102, 6.486, 16.26], [1.683, 12.65, 16.343], [3.483, 3.83, 16.314], [3.683, 8.843, 16.353], [3.279, 15.014, 16.282], [0.732, 3.841, 18.595], [3.43, 3.834, 18.484], [2.254, 6.164, 18.449], [1.11, 8.465, 18.624], [4.98, 6.15, 18.615], [3.798, 8.465, 18.482], [2.687, 10.771, 18.654], [1.464, 13.024, 18.471], [5.364, 10.751, 18.64], [4.194, 13.027, 18.62], [3.054, 15.339, 18.471], [1.873, 1.517, 18.471], [5.758, 15.366, 18.614], [4.588, 1.504, 18.598], [0.591, 2.295, 20.777], [3.269, 2.31, 20.756], [2.142, 4.627, 20.723], [0.968, 6.912, 20.796], [4.808, 4.606, 20.785], [3.65, 6.925, 20.745], [2.493, 9.215, 20.797], [1.355, 11.536, 20.807], [5.171, 9.206, 20.799], [4.048, 11.536, 20.823], [2.888, 13.845, 20.775], [1.769, 16.159, 20.73], [5.603, 13.839, 20.772], [4.428, 16.143, 20.785], [0.411, 0.759, 22.966], [3.104, 0.759, 22.966], [1.95, 3.067, 22.966], [0.796, 5.375, 22.966], [4.642, 3.067, 22.966], [3.488, 5.375, 22.966], [2.334, 7.682, 22.966], [1.18, 9.99, 22.966], [5.027, 7.682, 22.966], [3.873, 9.99, 22.966], [2.719, 12.298, 22.966], [1.565, 14.605, 22.966], [5.411, 12.298, 22.966], [4.258, 14.605, 22.966], [0.668, 3.836, 25.18], [3.36, 3.836, 25.18], [2.206, 6.144, 25.18], [1.052, 8.452, 25.18], [4.898, 6.144, 25.18], [3.745, 8.452, 25.18], [2.591, 10.759, 25.18], [1.437, 13.067, 25.18], [5.283, 10.759, 25.18], [4.129, 13.067, 25.18], [2.975, 15.375, 25.18], [1.822, 1.528, 25.18], [5.668, 15.375, 25.18], [4.514, 1.528, 25.18]]}, "structure_relaxed_by_DFT": {"cell_angstrom": [[5.385, 0.0, 0.0], [0.0, 16.154, 0.0], [0.0, 0.0, 30.68]], "elements": ["O", "O", "O", "O", "O", "O", "Sr", "Sr", "Sr", "Mo", "Mo", "Mo", "O", "O", "O", "O", "O", "O", "O", "O", "O", "O", "O", "O", "Sr", "Sr", "Sr", "Mo", "Mo", "Mo", "O", "O", "O", "O", "O", "O", "O", "O", "O", "O", "O", "O", "Sr", "Sr", "Sr", "Mo", "Mo", "Mo", "O", "O", "O", "O", "O", "O", "O", "O", "O", "O", "O", "O", "Sr", "Sr", "Sr", "Mo", "Mo", "Mo", "O", "O", "O", "O", "O", "O", "Ir", "Ir", "Ir", "Ir", "Ir", "Ir", "Ir", "Ir", "Ir", "Ir", "Ir", "Ir", "Ir", "Ir", "Ir", "Ir", "Ir", "Ir", "Ir", "Ir", "Ir", "Ir", "Ir", "Ir", "Ir", "Ir", "Ir", "Ir", "Ir", "Ir", "Ir", "Ir", "Ir", "Ir", "Ir", "Ir", "Ir", "Ir", "Ir", "Ir", "Ir", "Ir", "Ir", "Ir", "Ir", "Ir", "Ir", "Ir", "Ir", "Ir", "Ir", "Ir", "Ir", "Ir", "Ir", "Ir"], "positions_angstrom": [[0.824, 3.875, 5.501], [0.824, 9.26, 5.501], [0.824, 14.645, 5.501], [4.562, 1.513, 5.5], [4.562, 6.898, 5.5], [4.562, 12.282, 5.5], [2.694, 5.385, 6.461], [2.694, 10.77, 6.461], [2.694, 0.0, 6.461], [0.002, 2.693, 6.497], [0.002, 8.078, 6.497], [0.002, 13.463, 6.497], [4.092, 3.539, 7.417], [4.092, 8.924, 7.417], [4.092, 14.309, 7.417], [1.297, 1.846, 7.415], [1.297, 7.231, 7.415], [1.297, 12.615, 7.415], [4.119, 0.786, 8.418], [4.119, 6.171, 8.418], [4.119, 11.555, 8.418], [1.269, 4.599, 8.419], [1.269, 9.984, 8.419], [1.269, 15.368, 8.419], [2.693, 2.692, 9.389], [2.693, 8.077, 9.389], [2.693, 13.461, 9.389], [0.001, 16.154, 9.388], [0.001, 5.384, 9.388], [0.001, 10.769, 9.388], [4.629, 4.112, 10.367], [4.629, 9.497, 10.367], [4.629, 14.882, 10.367], [0.756, 1.272, 10.367], [0.756, 6.657, 10.367], [0.756, 12.041, 10.367], [3.452, 1.231, 11.408], [3.467, 6.603, 11.389], [3.426, 12.04, 11.461], [1.929, 4.151, 11.41], [1.952, 9.495, 11.456], [1.914, 14.931, 11.394], [-0.002, 2.691, 12.347], [0.015, 8.082, 12.368], [-0.022, 13.454, 12.371], [2.682, 16.154, 12.417], [2.698, 5.384, 12.417], [2.686, 10.767, 12.446], [1.461, 0.865, 13.392], [1.421, 6.19, 13.373], [1.414, 11.521, 13.43], [3.912, 4.511, 13.393], [3.949, 10.002, 13.434], [3.953, 15.342, 13.373], [1.365, 3.535, 14.316], [1.363, 8.775, 14.53], [1.421, 14.399, 14.146], [3.999, 1.838, 14.297], [3.942, 7.127, 14.123], [3.99, 12.74, 14.516], [0.007, 0.046, 15.368], [-0.027, 5.333, 15.369], [-0.011, 10.757, 15.438], [2.687, 2.682, 15.172], [2.716, 7.821, 15.218], [2.648, 13.687, 15.23], [1.909, 1.516, 16.267], [2.152, 6.444, 16.206], [1.661, 12.649, 16.283], [3.481, 3.834, 16.271], [3.704, 8.843, 16.284], [3.242, 15.051, 16.217], [0.738, 3.847, 18.527], [3.444, 3.834, 18.45], [2.279, 6.174, 18.44], [1.115, 8.468, 18.546], [4.991, 6.154, 18.534], [3.82, 8.472, 18.464], [2.698, 10.777, 18.574], [1.496, 13.039, 18.461], [5.373, 10.758, 18.567], [4.22, 13.036, 18.548], [3.073, 15.349, 18.447], [1.9, 1.532, 18.449], [5.763, 15.375, 18.538], [4.612, 1.515, 18.529], [0.589, 2.3, 20.706], [3.269, 2.302, 20.677], [2.129, 4.613, 20.671], [0.971, 6.917, 20.713], [4.813, 4.609, 20.709], [3.646, 6.917, 20.675], [2.493, 9.216, 20.717], [1.36, 11.535, 20.736], [5.179, 9.21, 20.732], [4.045, 11.533, 20.738], [2.886, 13.84, 20.692], [1.756, 16.15, 20.678], [5.592, 13.838, 20.705], [4.432, 16.148, 20.707], [0.412, 0.758, 22.901], [3.105, 0.758, 22.901], [1.951, 3.066, 22.901], [0.797, 5.374, 22.901], [4.643, 3.066, 22.901], [3.489, 5.374, 22.901], [2.335, 7.682, 22.901], [1.182, 9.989, 22.901], [5.028, 7.682, 22.901], [3.874, 9.989, 22.901], [2.72, 12.297, 22.901], [1.566, 14.605, 22.901], [5.412, 12.297, 22.901], [4.258, 14.605, 22.901], [0.669, 3.835, 25.115], [3.361, 3.835, 25.115], [2.207, 6.143, 25.115], [1.053, 8.451, 25.115], [4.9, 6.143, 25.115], [3.746, 8.451, 25.115], [2.592, 10.759, 25.115], [1.438, 13.066, 25.115], [5.284, 10.759, 25.115], [4.13, 13.066, 25.115], [2.976, 15.374, 25.115], [1.822, 1.528, 25.115], [5.669, 15.374, 25.115], [4.515, 1.528, 25.115]]}, "run_times": ["search of a film's placings with PET-MAD (128 atoms): 155 s on 16 vCPUs (AMD EPYC).", "r²SCAN+rVV10 relaxation of a slab, 5 runs (56 to 128 atoms): 51 to 1,097 s each on 16 vCPUs (AMD EPYC, Intel Xeon).", "r²SCAN+rVV10 levels of a slab (128 atoms): 218 s on 16 vCPUs (Intel Xeon)."]}